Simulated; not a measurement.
{"formula": "TlHg2PdBr8", "space_group": "P-1", "property": "magnetic ground state among collinear orders", "method": {"name": "r²SCAN+rVV10", "program": "dft", "known_error": "On insulators without a U in our tests, it told rightly whether a magnet has a net moment or is an antiferromagnet in 124 of 135, missed measured ordered moments by 0.4 μB on average, and gave an order to 9 of 22 that really have none. Its competing phases and elements may have used any of our builds. Put on one zero, their energies agreed within 0.13 meV per atom in nine of ten, but about one magnetic run in fifty ended in another state."}, "notes": ["The moments are spins alone, and a site's is that within a sphere whose radius is about 0.4 of its atom's shortest bond.", "A label such as Br1 counts that element's sites, in the structure's order.", "The values with spin–orbit coupling rest on a further run, with no atom moved and the spins started along c. All the others leave it out."], "caution": "Some of these results are doubtful; see the notes after them.", "structure": {"cell": {"a": 6.662, "b": 7.427, "c": 8.013, "alpha": 91.15, "beta": 72.49, "gamma": 90.33}, "sites": [["Tl", "1a", 0, 0, 0], ["Hg", "2i", 0.5013, 0.4554, 0.7358], ["Pd", "1b", 0, 0, 0.5], ["Br", "2i", 0.2454, 0.8896, 0.6505], ["Br", "2i", 0.2575, 0.8879, 0.2292], ["Br", "2i", 0.2401, 0.3778, 0.4985], ["Br", "2i", 0.2352, 0.3666, 1.014]], "relaxed_in": "r²SCAN+rVV10", "starting_structure": "a calculated one from the Alexandria database"}, "values": {"magnetic_order": "antiferromagnetic", "kind_of_order_is_decided_in_this_method": true, "net_moment_μB_per_formula_unit": 0.0, "site_moments_μB": {"Tl": [0.17, -0.17], "Br1": [0.11, -0.11], "Br2": [0.05, -0.05]}, "with_spin_orbit": {"sizes_of_spin_moments_μB": {"Tl": 0.17}}, "without_it_on_the_same_k_points": {"sizes_of_spin_moments_μB": {"Tl": 0.17}}, "list_of_orders": [{"order": "spins opposed in none of the Tl–Tl pairs at 6.64 Å, all at 7.40 Å and all at 8.08 Å", "energy_meV_per_magnetic_atom": -6.0}, {"order": "the ground state's order (spins opposed in all of the Tl–Tl pairs at 6.64 Å, none at 7.40 Å and all at 8.08 Å)", "energy_meV_per_magnetic_atom": -5.9}, {"order": "spins opposed in none of the Tl–Tl pairs at 6.64 Å, none at 7.40 Å and all at 8.08 Å", "energy_meV_per_magnetic_atom": -5.5}, {"order": "spins opposed in all of the Tl–Tl pairs at 6.64 Å, all at 7.40 Å and all at 8.08 Å", "energy_meV_per_magnetic_atom": -5.3}, {"order": "parallel spins", "energy_meV_per_magnetic_atom": 0}]}, "ground_state": {"method": "r²SCAN+rVV10", "program": "dft", "energy_above_hull_meV_per_atom": 90}, "notes_on_the_results": {"notes": ["By their coarse meshes of k-points, the list's energies can be several meV off.", "Spins are parallel out to 3.90 Å, and opposed in all of the Br1–Br1 pairs at 4.92 Å and in none at 5.78 Å.", "This is the lowest state found from 13 collinear starts. The list's distances and energies, per magnetic atom, are from rougher runs with fewer k-points, on the structure relaxed from parallel spins. With the two compared states relaxed and with the full k-points, this state lies 7.2 meV per magnetic atom below parallel spins. The order that is lowest in the list has no final run to set against this one, so the pattern of the opposed spins is in doubt. The list leaves out further states, from −0.6 up. The atoms that count as magnetic here are all of the Tl and 1/4 of the Br.", "In r²SCAN+rVV10, a gap as narrow as this crystal's is often half the real one, or less."]}}